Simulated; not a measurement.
{"what": "The passage of one Mo atom through monolayer 1T-PtS₂ with one S vacancy in the upper face.", "series": ["Metals through monolayer 1T-PtS₂ with one S vacancy in the upper face (the metal changes)", "Mo through openings in monolayer 1T-PtS₂ (the opening changes)", "Mo through sheets with one chalcogen vacancy in the upper face (the sheet changes)"], "method": "Plane-wave PAW DFT in our DFT code, with a smooth cutoff about 570 eV, Gaussian smearing of 0.01 eV, a dipole correction and a search for lower electronic states at each minimum and top. Structures, and every value that names no other method, are from r²SCAN+rVV10 on Γ alone, at its own lattice constant. The values of HSE06+rVV10, rev-vdW-DF2, RPBE are single points at those structures, and not their own minima or saddles. HSE06's rVV10 has our DFT code's own fitted damping. RPBE has no dispersion. Each value under energies includes the change that r²SCAN+rVV10 gave on a Γ-centred 3×3 k-mesh. The periodic cell is neutral, with one guest, and the sheet free-standing, with no substrate, metal film or field. Energies are static, with no zero-point or thermal terms, and with collinear spin and no spin–orbit coupling.", "search": "The learned potential PET-MAD-S 1.6 proposed the structures: it dropped the atom on up to ten spots of each face (or of one, where they're alike) and put it at 16 random places in the sheet, all within 2.6 Å of the defect's middle, and relaxed 12 ways through, of which 2 had their minima relaxed in DFT. The minima and tops given here were then relaxed in r²SCAN+rVV10, with every atom free and the cell fixed, the tops by a climbing elastic band. The atom was also dropped into the widest channel in r²SCAN+rVV10 itself. The path is the lowest over all those hops, which may be joined through copies by symmetry. Hops that looked far lower than the highest weren't climbed. No search was made for a path on which one of the sheet's atoms goes on in the guest's place, so a lower route may exist.", "lab_check": "The barriers are unchecked, as we found no measured one for a metal's passage through a known opening. Against related measurements, mostly on supported sheets or bulk crystals, r²SCAN+rVV10 missed two of our marks. Taking a top under the free atom's energy plus 0.3 eV as passable, it gave 4 of 5 reported outcomes (3 of them inferred with DFT's help), but not the only one that was blocked, Au at bilayer silica. For K on graphene it gave a binding 46% (0.46 eV) stronger, and a height just over 7% lower, than those on graphite, against marks of 25% and 7%. It met our marks on 6 bond lengths in graphene's holes (1.2% off on average; 4 are EXAFS fits of N-doped carbon powders) and on adatoms' sites and magnetism (5 of 6 right, but not Co's site).", "known_errors": "The search can miss a lower path or minimum. A second one, with other random starts and twice the effort, moved 5 of 58 random cases' barriers by over 0.1 eV: one down by 0.4 eV (53%), and four up by 8 to 14%. Another learned potential led DFT to a barrier over 0.1 eV lower in 2 of 27 (by 4 to 5%), and to such a deeper minimum in 1 of 28 (by 7% of its binding). Cells about twice as large moved 10 barriers by 0.05 eV on average (1.5% of their mean, but 45% of the smallest), and their binding energies by up to 7%, though the cases that depend most on the k-mesh weren't among them. In 4 cases VASP, on the same structures, differed by up to 0.02 eV in the barrier (at most 8%) and up to 0.13 eV in the binding energy (29% of that one).", "definitions": "A minimum counts if the guest has pulled none of the sheet's atoms from its place and lies within 3.4 Å of the defect's axis, or else only where no other was found. A landing is the lowest such one that an atom dropped from that side relaxed into, which can lie within the sheet, or at which the proposed paths stopped at over 1.8 Å from the middle on that side, if the way from there has the same top. A barrier is the path's top over that landing, so it leaves out the energy to get away again afterwards. The binding energy is the free atom's and the empty sheet's, less that of the deepest minimum that counts, which needn't lie on the path. A height is over the sheet's middle plane, as that lies about the atom. The solid metal is bcc Mo.", "empty_sheet": {"cell": "Pt16S31", "unstrained_lattice_constant_A": 3.524, "faces_are_alike": false, "widest_straight_channel_radius_to_the_nuclei_A": 1.98, "cell_moment_muB": {"r²SCAN+rVV10": 0.0, "HSE06+rVV10": 0.0, "rev-vdW-DF2": 0.0, "RPBE": 0.0}, "highest_filled_and_lowest_empty_level_from_the_upper_vacuum_eV": {"r²SCAN+rVV10": [-6.29, -5.02], "HSE06+rVV10": [-6.51, -4.86]}, "about": "This is the lowest form that was found from starts near the plain cut. One whose atoms have hopped to other sites could be lower.", "largest_move_as_the_opening_relaxed_A": 0.09}, "free_atom_moment_muB": {"r²SCAN+rVV10": 6.0, "HSE06+rVV10": 6.0, "rev-vdW-DF2": 6.0, "RPBE": 6.0}, "outcome": "A trap lies on the path, out of which the atom has to climb about 2.7 eV in r²SCAN+rVV10, more than the barrier from above. On the way from below the atom meets a trap, out of which it has to climb about 3.6 eV in r²SCAN+rVV10, more than the barrier from that side. In r²SCAN+rVV10 the cell's moment is 2 μB at the upper landing and 0 at the top, so the barrier assumes that the spin changes freely on the way. In its deepest minimum the guest has taken the site of one Pt, which it has pushed 1.9 Å away. That minimum still counts, as that atom keeps at least half of its bonds.", "energies": {"barrier_from_above_eV": {"r²SCAN+rVV10": 1.85, "HSE06+rVV10": 2.22, "rev-vdW-DF2": 1.23, "RPBE": 1.36}, "barrier_from_below_eV": {"r²SCAN+rVV10": 1.28, "HSE06+rVV10": 1.69, "rev-vdW-DF2": 0.72, "RPBE": 1.12}, "binding_energy_eV": {"r²SCAN+rVV10": 4.09, "HSE06+rVV10": 3.99, "rev-vdW-DF2": 4.66, "RPBE": 3.65}, "top_over_the_free_atom_eV": {"r²SCAN+rVV10": -2.01, "HSE06+rVV10": -1.71, "rev-vdW-DF2": -2.87, "RPBE": -1.59}, "top_over_the_deepest_minimum_eV": {"r²SCAN+rVV10": 2.07, "HSE06+rVV10": 2.27, "rev-vdW-DF2": 1.8, "RPBE": 2.06}, "deepest_minimum_over_the_solid_metal_eV": {"r²SCAN+rVV10": 1.91}, "top_over_the_solid_metal_eV": {"r²SCAN+rVV10": 3.98}}, "agreement": {"barrier_from_above": "The 4 functionals span 0.99 eV (54% of r²SCAN+rVV10's value), and agree on the sign.", "binding_energy": "The 4 functionals span 1.01 eV (25% of r²SCAN+rVV10's value), and agree on the sign.", "top_over_the_free_atom": "The 4 functionals span 1.28 eV (64% of r²SCAN+rVV10's value), and agree on the sign."}, "landing_from_above": {"height_A": 1.33, "nearest_neighbours_A": {"Pt": [2.46, 2.46, 2.5]}, "guest_hirshfeld_moment_muB": 2.01, "guest_bader_charge_e": 1.06, "largest_move_of_a_sheet_atom_A": 0.18, "cell_moment_muB": {"r²SCAN+rVV10": 2.0, "HSE06+rVV10": 2.0, "rev-vdW-DF2": 2.0, "RPBE": 2.0}, "highest_filled_and_lowest_empty_level_from_the_upper_vacuum_eV": {"r²SCAN+rVV10": [-6.06, -5.48], "HSE06+rVV10": [-6.6, -5.0]}}, "landing_from_below": {"height_A": -2.39, "nearest_neighbours_A": {"S": [2.28, 2.49, 2.49], "Pt": [2.64]}, "guest_hirshfeld_moment_muB": 3.1, "guest_bader_charge_e": 1.07, "sheet_bonds_opened": ["Pt–S from 2.40 to 3.29 Å"], "largest_move_of_a_sheet_atom_A": 0.65, "cell_moment_muB": {"r²SCAN+rVV10": 4.0, "HSE06+rVV10": 4.0, "rev-vdW-DF2": 4.0, "RPBE": 4.0}, "highest_filled_and_lowest_empty_level_from_the_upper_vacuum_eV": {"r²SCAN+rVV10": [-5.71, -5.08], "HSE06+rVV10": [-6.07, -4.9]}}, "deepest_minimum": {"height_A": 0.36, "nearest_neighbours_A": {"S": [2.4, 2.42, 2.43], "Pt": [2.45, 2.98, 3.03]}, "guest_hirshfeld_moment_muB": 1.62, "guest_bader_charge_e": 1.35, "sheet_bonds_opened": ["Pt–S from 2.39 to 3.30 Å", "Pt–S from 2.39 to 3.85 Å"], "largest_move_of_a_sheet_atom_A": 1.94, "cell_moment_muB": {"r²SCAN+rVV10": 2.0, "HSE06+rVV10": 2.0, "rev-vdW-DF2": 2.0, "RPBE": 2.0}, "highest_filled_and_lowest_empty_level_from_the_upper_vacuum_eV": {"r²SCAN+rVV10": [-5.95, -5.32], "HSE06+rVV10": [-6.39, -5.17]}}, "top_of_the_path": {"height_A": 0.21, "nearest_neighbours_A": {"S": [2.25, 2.44, 2.44], "Pt": [2.44, 2.47, 2.98]}, "guest_hirshfeld_moment_muB": 0.18, "guest_bader_charge_e": 1.34, "sheet_bonds_opened": ["Pt–S from 2.39 to 2.92 Å", "Pt–S from 2.34 to 3.97 Å"], "sheet_bonds_made": ["Pt–Pt from 3.51 to 2.72 Å", "Pt–Pt from 3.55 to 2.61 Å"], "largest_move_of_a_sheet_atom_A": 1.27, "cell_moment_muB": {"r²SCAN+rVV10": 0.0, "HSE06+rVV10": 0.0, "rev-vdW-DF2": 0.0, "RPBE": 0.0}, "highest_filled_and_lowest_empty_level_from_the_upper_vacuum_eV": {"r²SCAN+rVV10": [-5.71, -5.17], "HSE06+rVV10": [-5.99, -5.05]}, "energy_of_bending_the_sheet_alone_eV": 5.02}, "lower_minimum_with_an_atom_of_the_sheet_out_of_its_place": {"under_the_deepest_that_counts_eV": 1.7, "height_A": -0.22, "from_the_axis_A": 2.29, "nearest_neighbours_A": {"S": [2.4, 2.4, 2.46, 2.5, 2.53], "Pt": [2.5]}, "sheet_bonds_opened": ["Pt–S from 2.39 to 3.36 Å", "Pt–S from 2.34 to 3.35 Å", "Pt–S from 2.39 to 3.40 Å", "Pt–S from 2.34 to 3.26 Å", "Pt–S from 2.40 to 4.88 Å"], "sheet_bonds_made": ["Pt–Pt from 3.43 to 2.55 Å", "Pt–Pt from 3.43 to 2.56 Å"]}, "path": {"about": "From above to below, in r²SCAN+rVV10, without the finer mesh. Energies count from the landing from above, and the images' include the smearing's entropy.", "steps": [{"minimum_eV": 0.0, "height_A": 1.33, "nearest_neighbours_A": {"Pt": [2.46, 2.46, 2.5]}}, {"hop": "climbed", "top_eV": 1.08, "images_height_A": [1.33, 1.35, 1.36, 1.27, 0.66, 0.36], "images_eV": [0.0, 0.4, 1.08, 0.79, 0.04, -0.12], "images_cell_moment_muB": [2.0, 2.0, 2.0, 2.0, 2.0, 2.0]}, {"minimum_eV": -0.12, "height_A": 0.36, "nearest_neighbours_A": {"S": [2.4, 2.42, 2.43], "Pt": [2.45, 2.98, 3.03]}}, {"hop": "climbed", "top_eV": 1.75, "images_height_A": [0.36, 0.31, 0.37, 0.09, 0.21, 0.03, -0.04, -0.15, -0.57], "images_eV": [-0.12, 0.72, 0.93, 1.18, 1.75, 1.21, 0.3, -0.39, -0.89], "images_cell_moment_muB": [2.0, 2.0, 2.0, 2.0, 0.0, 0.0, 0.0, 0.0, 2.0]}, {"minimum_eV": -0.89, "height_A": -0.57, "nearest_neighbours_A": {"S": [2.28, 2.28, 2.31], "Pt": [2.39]}}, {"hop": "not climbed, as it looked far lower than the highest"}, {"minimum_eV": -1.82, "height_A": -0.22, "nearest_neighbours_A": {"S": [2.4, 2.4, 2.46, 2.5, 2.53], "Pt": [2.5]}}, {"hop": "climbed", "top_eV": 0.92, "images_height_A": [-0.22, -0.6, -1.19, -1.84, -2.36, -2.39], "images_eV": [-1.82, -1.62, -0.69, 0.22, 0.92, 0.65], "images_cell_moment_muB": [2.0, 2.0, 2.0, 2.0, 2.0, 4.0]}, {"minimum_eV": 0.65, "height_A": -2.39, "nearest_neighbours_A": {"S": [2.28, 2.49, 2.49], "Pt": [2.64]}}], "crosses_this_far_from_the_axis_A": 0.8, "higher_paths_tops_eV": [1.8]}, "structures": {"about": "Cartesian positions in Å, from r²SCAN+rVV10, of the guest and of 24 of the sheet's atoms about its way.", "cell": [[14.094, 0.0, 0.0], [-7.047, 12.206, 0.0], [0.0, 0.0, 16.0]], "empty": ["Pt -1.71 0.99 -0.07", "S -1.75 -1.01 -1.29", "Pt -3.51 4.05 0.02", "S -1.72 3.00 1.23", "S -3.53 2.04 -1.23", "Pt 0.00 -1.98 -0.07", "S 1.73 -2.99 1.23", "S 0.00 -4.08 -1.23", "Pt 1.71 0.99 -0.07", "S 3.46 -0.01 1.23", "S 1.75 -1.01 -1.29", "Pt 0.00 4.06 -0.02", "S 1.72 3.00 1.23", "S 0.00 2.02 -1.29", "S -1.77 5.08 -1.25", "Pt 3.51 -2.03 -0.02", "Pt 5.26 1.01 0.03", "S 5.28 -1.01 -1.25", "Pt 3.51 4.05 0.02", "S 3.53 2.04 -1.23", "S 1.77 5.08 -1.25", "S -3.46 -0.01 1.23", "Pt -3.51 -2.03 -0.02", "S -1.73 -2.99 1.23"], "landing_from_above": ["Mo 0.00 0.02 1.31", "Pt -1.80 1.04 -0.04", "S -1.75 -1.01 -1.25", "Pt -3.53 4.07 0.01", "S -1.76 3.04 1.25", "S -3.66 2.11 -1.33", "Pt 0.00 -2.08 -0.05", "S 1.75 -3.04 1.25", "S 0.00 -4.23 -1.33", "Pt 1.80 1.04 -0.04", "S 3.51 0.00 1.25", "S 1.75 -1.01 -1.25", "Pt 0.00 4.07 0.00", "S 1.76 3.04 1.25", "S 0.00 2.03 -1.26", "S -1.77 5.09 -1.24", "Pt 3.52 -2.04 0.00", "Pt 5.29 1.02 0.01", "S 5.29 -1.01 -1.24", "Pt 3.53 4.07 0.01", "S 3.66 2.11 -1.33", "S 1.77 5.09 -1.24", "S -3.51 0.00 1.25", "Pt -3.52 -2.04 0.00", "S -1.75 -3.04 1.25"], "landing_from_below": ["Mo 2.07 1.20 -2.37", "Pt -1.78 0.95 -0.03", "S -1.80 -1.04 -1.23", "Pt -3.51 4.05 0.04", "S -1.73 2.98 1.25", "S -3.58 2.06 -1.23", "Pt -0.07 -2.02 -0.03", "S 1.72 -2.99 1.25", "S -0.01 -4.13 -1.23", "Pt 1.61 0.93 0.22", "S 3.51 0.04 1.22", "S 1.71 -0.98 -1.20", "Pt 0.01 4.05 0.00", "S 1.79 3.02 1.22", "S 0.01 1.96 -1.20", "S -1.77 5.07 -1.23", "Pt 3.52 -2.02 0.00", "Pt 5.29 1.04 -0.08", "S 5.27 -1.02 -1.28", "Pt 3.55 4.07 -0.08", "S 3.95 2.28 -1.66", "S 1.75 5.08 -1.28", "S -3.50 -0.02 1.27", "Pt -3.55 -2.05 0.02", "S -1.77 -3.02 1.27"], "deepest_minimum": ["Mo 1.27 0.72 0.30", "Pt -1.74 0.97 0.03", "S -1.82 -1.00 -1.23", "Pt -3.52 4.06 0.11", "S -1.74 2.99 1.32", "S -3.57 2.06 -1.16", "Pt -0.06 -1.93 -0.02", "S 1.72 -2.96 1.27", "S -0.03 -4.09 -1.16", "Pt 2.40 0.75 -1.87", "S 3.43 0.04 1.18", "S 1.69 -1.40 -1.57", "Pt -0.02 4.05 0.06", "S 1.72 2.91 1.24", "S -0.05 2.02 -1.23", "S -1.78 5.08 -1.15", "Pt 3.49 -2.03 -0.03", "Pt 5.28 1.06 -0.01", "S 5.27 -1.00 -1.25", "Pt 3.51 4.06 0.02", "S 3.94 2.32 -1.56", "S 1.73 5.08 -1.19", "S -3.50 -0.01 1.32", "Pt -3.55 -2.02 0.06", "S -1.74 -2.94 1.31"], "top_of_the_path": ["Mo 0.49 1.00 0.10", "Pt -1.95 1.06 -0.27", "S -1.81 -1.04 -1.31", "Pt -3.62 4.13 -0.10", "S -1.89 3.04 1.08", "S -3.87 2.22 -1.50", "Pt -0.02 -1.93 -0.01", "S 1.71 -2.96 1.27", "S -0.08 -4.09 -1.22", "Pt 2.89 0.54 0.10", "S 4.06 -0.25 1.82", "S 1.51 -0.78 -1.23", "Pt -0.11 4.06 -0.14", "S 1.56 2.91 1.18", "S -0.27 2.17 -1.67", "S -1.86 5.16 -1.37", "Pt 3.61 -2.08 0.13", "Pt 5.45 1.01 0.11", "S 5.36 -1.05 -1.13", "Pt 3.47 4.02 0.04", "S 3.75 2.09 -1.31", "S 1.74 5.05 -1.26", "S -3.48 0.05 1.14", "Pt -3.53 -2.04 0.01", "S -1.77 -3.01 1.28"]}, "run_times": ["relaxation with r²SCAN+rVV10 in our DFT code (3 atoms): 8 s on 8 vCPUs (AMD EPYC).", "starting structures, relaxed by the learned potential PET-MAD-S 1.6 (47 atoms): 30 s on 4 vCPUs (AMD EPYC).", "r²SCAN+rVV10 relaxations in our DFT code, with searches for lower electronic states, 23 runs (47 to 48 atoms): 68 to 408 s each on 16 vCPUs (AMD EPYC, Intel Xeon).", "a search for resting places and paths, by the learned potential PET-MAD-S 1.6 (48 atoms): 689 s on 8 vCPUs (AMD EPYC).", "r²SCAN+rVV10 climbing elastic band in our DFT code, with a search for lower electronic states at its top, 4 runs (48 atoms): 865 to 1,741 s each on 16 vCPUs (AMD EPYC).", "single points in our DFT code, with searches for lower electronic states, by r²SCAN+rVV10, rev-vdW-DF2, RPBE, 6 runs (1 to 48 atoms): 42 to 888 s each on 16 vCPUs (AMD EPYC).", "HSE06+rVV10 single point in our DFT code, started from r²SCAN+rVV10's, with searches for lower electronic states, 6 runs (1 to 48 atoms): 19 to 58 s each on one H200.", "single points in our DFT code, with searches for lower electronic states, by r²SCAN+rVV10 (47 atoms): 192 s on 16 vCPUs (AMD EPYC).", "r²SCAN+rVV10 relaxation of the solid metal in our DFT code (1 atoms): 11 s on 8 vCPUs (AMD EPYC)."]}